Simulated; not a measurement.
{"formula": "K2Zn(CN)4", "space_group": "Fd-3m", "property": "relaxed structure and ground state", "method": {"name": "LAK", "program": "VASP 6.6.1", "in_general": "The crystal is relaxed with density functional theory in VASP, a plane-wave PAW code, using LAK, a meta-GGA functional, with spin. DFT starts from a learned potential's guess (PET-MAD or PET-OMat) where that lies near the starting structure, and from the starting structure too where the guess goes far. A few collinear magnetic orders are tried wherever a moment survives, and the relaxation keeps the starting symmetry unless such an order lowers it. All this is at 0 K, for perfectly ordered crystals, without zero-point energy, spin–orbit coupling, a Hubbard U or long-range dispersion forces. VASP gives the energies, forces and stresses, and our own optimiser moves the atoms and the cell, with the stress corrected for the finite cutoff."}, "values": {"volume_Å3_per_atom": 21.8, "density_g_per_cm3": 1.71, "formation_energy_eV_per_atom": -0.235, "band_gap_eV": 6.48, "least_direct_gap_eV": 6.54, "magnetic_order": "none"}, "structure": {"origin_choice": 2, "cell": {"a": 12.426}, "sites": [["K", "16c", 0, 0, 0], ["Zn", "8b", 0.375, 0.375, 0.375], ["C", "32e", 0.2811, 0.2811, 0.2811], ["N", "32e", 0.227, 0.227, 0.227]], "relaxed_in": "LAK", "starting_structure": "a calculated one from the Materials Project", "before_relaxation": {"space_group": "Fd-3m", "origin_choice": 2, "cell": {"a": 12.698}, "sites": [["K", "16c", 0, 0, 0], ["Zn", "8b", 0.375, 0.375, 0.375], ["C", "32e", 0.2835, 0.2835, 0.2835], ["N", "32e", 0.2301, 0.2301, 0.2301]]}}, "notes_on_the_results": {"notes": ["Relaxed K₂Zn(CN)₄: space group Fd-3m, 22 atoms in the primitive cell, 21.80 Å³ per atom, 1.71 g/cm³", "Neighbours: K has 6 N at 2.85 Å [KN₆ octahedron, angles 78 to 102°]. Zn has 4 C at 2.02 Å [ZnC₄ tetrahedron]. C has 1 N at 1.16 Å and 1 Zn at 2.02 Å (N–C–Zn 180°). N has 1 C at 1.16 Å and 3 K at 2.85 Å.", "Formation energy: −0.235 eV per atom, from bcc K (space group Im-3m), hcp Zn (space group P6_3/mmc), graphite (space group P6_3/mmc) and N₂ molecules.", "Magnetism: no moments survive from a start with parallel spins.", "Band gap (LAK): 6.48 eV, indirect, from X to Γ. The least direct gap is 6.54 eV, at X."]}, "run_times": {"this_calculation": ["The learned potential PET-MAD, first guess at the structure, which DFT may not use (22 atoms): 9 s on 4 vCPUs (AMD EPYC).", "VASP, LAK single point, 2 runs (22 atoms): 4.6 min (4×4×4 k-mesh) and 4.8 min (2×2×2 k-mesh, spin-polarised, light settings) on 4 vCPUs (Intel Xeon).", "The learned potential PET-OMat, finite-difference Hessian to precondition DFT's relaxation (22 atoms): 10 s on 4 vCPUs (AMD EPYC).", "VASP, LAK relaxation (22 atoms, 2×2×2 k-mesh, 4 steps): 6.1 min on 16 vCPUs (AMD EPYC).", "VASP, LAK single point with band energies (22 atoms, 3×3×3 k-mesh, bands at 51 k-points): 11 min on 16 vCPUs (AMD EPYC).", "Together these used 5.3 vCPU-hours."]}}